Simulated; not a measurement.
{"material": "amorphous Ni₅₂W₃₆N₁₂", "nominal_atomic_percent": {"N": 12.0, "Ni": 52.0, "W": 36.0}, "how_its_cells_were_made": "The learned potential PET-MAD-S 1.6 cooled 6 melts of about 100 atoms (starting temperature 3500 to 4000 K) at 78 to 87 K/ps, with its pressure corrected to DFT's, to 45% of their starting temperature, and then to 300 K in a few ps. VASP, in r²SCAN at one k-point, without spin, then relaxed each glass's atoms and volume at 0 K. Springs keep nitrogen atoms from pairing while a cell is hot, so a real melt might lose that nitrogen as gas. So fast a quench leaves more disorder than a real glass has, and the composition may really crystallise or unmix.", "cell": "Number 2 of 5. One cell's values scatter about the glass's.", "atoms_in_the_cell": {"N": 12, "Ni": 52, "W": 36}, "structure": {"method": "A learned potential's quench, relaxed in r²SCAN by VASP.", "cubic_cell_side_angstrom": 10.713, "positions_angstrom": {"N": [[8.03, 6.4, 6.99], [10.47, 4.84, 2.17], [4.04, 9.55, 10.21], [2.48, 5.55, 2.44], [0.27, 2.11, 2.01], [2.4, 0.66, 8.55], [4.53, 4.44, 5.3], [2.38, 3.1, 3.74], [0.78, 0.11, 10.71], [10.01, 2.22, 4.82], [5.63, 7.0, 5.75], [5.86, 10.67, 7.48]], "Ni": [[5.58, 2.98, 4.49], [1.73, 7.64, 3.96], [8.05, 8.21, 6.13], [9.71, 9.35, 7.58], [6.6, 6.6, 8.18], [0.19, 8.78, 2.4], [5.03, 2.13, 9.43], [9.34, 7.16, 1.28], [7.68, 2.52, 2.51], [9.26, 3.48, 6.07], [6.89, 2.81, 6.59], [10.28, 5.78, 10.21], [9.77, 10.28, 0.79], [5.6, 8.51, 9.59], [6.52, 0.21, 10.24], [8.94, 3.76, 9.96], [7.71, 6.32, 2.95], [1.21, 8.95, 0.18], [0.95, 9.4, 6.47], [3.31, 9.3, 6.34], [9.65, 2.12, 8.21], [8.34, 1.65, 0.43], [1.37, 4.0, 10.36], [5.72, 0.95, 3.36], [2.62, 9.12, 2.2], [3.65, 7.86, 8.17], [7.75, 8.65, 8.63], [10.37, 7.74, 5.33], [1.17, 8.34, 8.53], [9.92, 3.79, 3.69], [8.76, 0.04, 9.37], [9.85, 8.27, 9.88], [6.28, 8.29, 2.93], [10.28, 6.37, 3.35], [6.42, 4.24, 10.49], [5.77, 4.17, 8.21], [3.11, 1.38, 4.22], [7.57, 4.11, 4.18], [9.37, 10.0, 5.22], [3.82, 0.69, 2.05], [3.91, 7.48, 5.03], [3.08, 2.36, 0.45], [1.58, 2.45, 8.22], [10.51, 0.96, 6.36], [8.17, 4.64, 7.9], [0.27, 5.31, 5.62], [8.0, 6.3, 10.1], [6.9, 9.88, 4.67], [2.12, 4.52, 6.95], [4.03, 3.04, 2.66], [6.17, 4.33, 2.18], [4.69, 6.04, 9.48]], "W": [[1.44, 3.74, 2.07], [8.64, 4.73, 1.42], [3.47, 3.92, 9.08], [7.69, 8.7, 0.41], [5.63, 5.79, 4.23], [7.35, 2.25, 8.89], [1.21, 6.65, 1.24], [10.68, 2.05, 10.64], [2.39, 0.78, 6.52], [4.39, 5.83, 6.94], [7.97, 1.54, 4.81], [3.93, 7.03, 2.58], [4.27, 9.68, 4.01], [9.9, 0.77, 3.12], [5.68, 2.1, 1.05], [7.56, 10.64, 2.17], [2.81, 5.08, 4.46], [4.07, 3.0, 6.63], [3.38, 7.76, 10.71], [0.54, 0.06, 8.76], [0.03, 4.4, 8.13], [8.73, 8.53, 3.44], [1.91, 6.13, 9.17], [5.1, 9.6, 1.23], [1.28, 10.14, 4.24], [1.52, 0.55, 1.72], [5.67, 8.66, 6.87], [4.27, 0.0, 8.67], [5.96, 6.62, 0.93], [7.77, 0.1, 7.09], [1.89, 7.0, 6.46], [1.18, 2.84, 5.31], [8.65, 5.85, 5.26], [9.79, 6.84, 7.87], [5.11, 0.72, 5.83], [3.81, 4.87, 0.9]]}}, "density": {"method": "The volume that VASP's r²SCAN gave after the learned potential's quench.", "known_error": "Against 31 measured amorphous metals it was 3% high on average, and its root-mean-square error in a change was 9%.", "g_per_cm3": 13.3}, "resistivity": {"method": "Calculated by the Kubo–Greenwood formula, in r²SCAN without spin, by our plane-wave PAW DFT code, at 500 eV on a shifted 3×3×3 mesh. The formula's delta function is broadened to a half-width of 0.1 eV at 1/e of its height. The conductivity is averaged over the axes. The structure is VASP's relaxed one, with no thermal motion, so the temperature enters only by the Fermi function. Spin–orbit coupling, localisation beyond the cell, and a real sample's impurities, voids and surfaces are left out.", "known_error": "It narrowly missed our bar on 93 measured amorphous metals with under 40% of Mn, Fe and Co. It was about 10% low on average, and the root-mean-square error of the logarithm was 26% (32% among films), against 53% for one constant. By a split made afterwards, the 71 that are based on transition metals give 21% against 28%, with 83% of clearly different pairs in the right order, where our bar is 85%. All ten that measure over 300 µΩ cm came out at 0.4 to 0.7 of that. Only one of the 93 held nitrogen, and none was a boride or phosphide of an early transition metal.", "at_300_k_microohm_cm": 168.0, "at_other_broadenings_microohm_cm": {"0.05 eV": 170.0, "0.2 eV": 163.0, "0.4 eV": 156.0}, "notes_on_the_results": {"cautions": ["Among the checked alloys that were calculated at 100 to 200 µΩ cm, one constant did as well as this method (22%), so a small difference from another such alloy may not be real."]}}, "density_of_states": {"method": "Our sums over the same levels, in r²SCAN without spin, by our plane-wave PAW DFT code, each broadened by exp(−x²/s²) with s = 0.15 eV, and counting both spins.", "known_error": "It wasn't checked against measurements. A measured Sommerfeld coefficient is larger than the bare one, by the electrons' coupling to vibrations and spins.", "at_the_fermi_level_per_ev_and_atom": 0.71}, "run_times": ["r²SCAN ground state and Kubo–Greenwood sums in our DFT code (100 atoms): 238 s on 16 vCPUs (AMD EPYC)."]}